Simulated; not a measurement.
{"formula": "EuCdSn", "space_group": "P6_3mc", "property": "Bader charges", "method": {"name": "r²SCAN, with Bader's analysis of the density", "program": "our DFT code", "known_error": "In our tests on over 100 crystals, our DFT code's and VASP's mean charges of an element differed by 0.01 e in the median, and by about 0.3 e at most, in perchlorates, where our DFT code's match a calculation with all the electrons."}, "notes": ["A Bader charge is not an oxidation state: in a salt it's usually smaller, and in an alloy it also counts how the atoms share the space.", "Our own script averages the atoms' charges, and gives any maximum of the density on a bond between two like atoms of a non-metal or metalloid to those atoms.", "Electrons between the atoms, as in an electride, count as an atom's unless the density has a maximum there.", "The values leave out spin–orbit coupling.", "The remaining notes are on the crystal's structure and ground state.", "r²SCAN puts Eu's filled 4f levels too high, which narrows the gap of a compound of divalent Eu or closes it, and its volume can be 5% too small.", "r²SCAN can choose the wrong magnetic order in a metal."], "values": {"mean_charges_e": {"Eu": 1.24, "Cd": -0.29, "Sn": -0.95}, "mean_basin_volumes_Å3": {"Eu": 22.0, "Cd": 26.0, "Sn": 34.9}}, "structure": {"cell": {"a": 4.94, "c": 7.853}, "sites": [["Eu", "2a", 0, 0, 0], ["Cd", "2b", "1/3", "2/3", 0.2022], ["Sn", "2b", "1/3", "2/3", 0.7889]], "relaxed_in": "r²SCAN", "starting_structure": "a calculated one from the Materials Project"}, "ground_state": {"method": "r²SCAN", "program": "our DFT code", "energy_above_hull_meV_per_atom": 0, "magnetic_order": "ferromagnetic"}, "notes_on_the_results": {"notes": ["The remaining notes are on the crystal's structure and ground state.", "Spin–orbit coupling takes the ground state's density of states at the Fermi level from 0.14 to 0.38 per eV per atom."]}, "run_times": {"this_property": ["Our DFT code, r²SCAN single point with Bader charges (6 atoms, 800 k-points, spin-polarised): 1.9 min on 4 vCPUs (AMD EPYC)."]}}